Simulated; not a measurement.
{"material": "amorphous Zr₄₈La₂₆Si₁₄Ti₁₂ oxide", "nominal_atomic_percent": {"La": 9.06, "O": 65.16, "Si": 4.88, "Ti": 4.18, "Zr": 16.72}, "how_its_cells_were_made": "The learned potential PET-MAD-S 1.6 cooled 6 melts of about 100 atoms (starting temperature 3900 to 4300 K) at 85 to 95 K/ps, with its pressure corrected to DFT's, to 45% of their starting temperature, and then to 300 K in a few ps. VASP, in r²SCAN+rVV10 without spin, then relaxed each glass's atoms and volume at 0 K. Springs kept the hot anions from pairing. So fast a quench leaves more disorder than a real glass has, and the composition may really crystallise or unmix.", "cell": "Number 2 of 6. One cell's values scatter about the glass's.", "atoms_in_the_cell": {"La": 8, "O": 64, "Si": 5, "Ti": 4, "Zr": 17}, "structure": {"method": "A learned potential's quench, last relaxed in r²SCAN+rVV10 by our DFT code.", "cubic_cell_side_angstrom": 10.854, "positions_angstrom": {"La": [[7.72, 9.16, 6.78], [10.57, 3.35, 5.99], [0.02, 3.6, 10.07], [3.4, 8.61, 7.26], [5.57, 6.14, 2.23], [6.74, 9.86, 2.55], [5.56, 0.47, 9.36], [8.82, 6.33, 3.9]], "O": [[10.72, 10.33, 5.17], [4.91, 8.4, 9.46], [6.29, 1.56, 5.81], [10.32, 7.41, 2.4], [4.52, 4.31, 0.96], [9.77, 10.36, 2.64], [3.8, 6.61, 0.49], [5.13, 10.56, 4.15], [4.99, 8.33, 2.55], [10.11, 4.46, 1.49], [2.16, 7.78, 9.09], [4.11, 4.77, 9.35], [1.53, 3.38, 8.27], [10.12, 8.87, 7.89], [9.15, 7.45, 5.97], [1.63, 10.17, 7.9], [1.88, 10.67, 3.15], [3.75, 1.89, 7.93], [6.56, 6.28, 10.6], [0.85, 1.36, 6.73], [1.86, 4.93, 0.11], [10.84, 5.7, 5.31], [8.07, 0.73, 9.55], [5.4, 2.38, 10.52], [1.82, 1.99, 10.56], [8.12, 9.88, 4.59], [1.66, 5.13, 3.11], [10.64, 6.19, 7.93], [3.22, 10.65, 9.99], [1.14, 7.71, 6.18], [3.86, 7.73, 5.07], [7.27, 1.71, 2.45], [8.48, 3.99, 3.49], [1.86, 7.88, 3.42], [4.91, 0.38, 1.28], [5.44, 3.29, 3.53], [9.59, 2.03, 0.69], [7.66, 8.12, 9.07], [6.59, 6.38, 4.4], [9.94, 6.33, 10.57], [3.35, 6.03, 6.86], [1.12, 2.5, 4.08], [10.55, 0.69, 9.12], [0.69, 10.66, 0.75], [6.62, 2.84, 8.41], [5.32, 10.32, 7.17], [3.07, 10.23, 5.53], [9.98, 8.91, 10.59], [5.87, 7.5, 7.09], [2.87, 9.41, 1.52], [9.02, 0.41, 7.11], [7.29, 3.91, 0.84], [3.49, 1.92, 5.13], [7.8, 9.71, 0.54], [9.12, 1.51, 4.48], [3.27, 2.25, 2.19], [7.87, 3.86, 6.07], [5.29, 4.2, 6.52], [2.15, 4.2, 5.68], [3.94, 5.38, 4.13], [9.43, 2.87, 8.24], [1.28, 7.7, 0.57], [6.84, 5.27, 8.26], [7.61, 7.39, 2.04]], "Si": [[10.61, 6.89, 6.47], [3.47, 5.1, 10.83], [6.76, 3.94, 7.24], [9.43, 10.79, 4.21], [9.13, 1.3, 8.46]], "Ti": [[6.2, 7.15, 8.94], [10.83, 10.36, 7.18], [4.78, 0.57, 5.73], [8.7, 3.24, 1.78]], "Zr": [[8.36, 7.66, 0.23], [0.7, 9.1, 2.12], [2.12, 6.32, 4.86], [9.51, 0.01, 0.22], [3.22, 3.98, 7.4], [7.21, 2.6, 4.39], [0.65, 5.95, 1.59], [0.18, 7.62, 9.4], [5.35, 2.3, 1.69], [3.02, 3.48, 3.83], [3.21, 8.43, 10.67], [2.04, 1.21, 8.7], [2.6, 0.64, 1.05], [6.16, 4.16, 10.0], [3.52, 9.19, 3.63], [5.15, 6.15, 5.7], [1.7, 0.81, 4.92]]}}, "density": {"method": "The volume that VASP's r²SCAN+rVV10 gave after the learned potential's quench.", "known_error": "It was 4% from the measured density (root mean square) in 45 oxide glasses and dense films.", "g_per_cm3": 5.22}, "thermal_conductivity": {"method": "Calculated by the harmonic theory of Allen and Feldman, in r²SCAN+rVV10 without spin, by our plane-wave PAW DFT code. That relaxed the cell's atoms again at its volume, to 0.003 eV/Å, and found its force constants by perturbation theory, at 500 eV and Γ. They were interpolated to 4×4×4 wavevectors, with the long-ranged forces of the Born charges. A mode's diffusivity sums its couplings to the others by the heat flux, and we gave that sum's delta function a Gaussian's standard deviation of 1.1 meV, which is four spacings of the lower half of the modes. The modes have Bose–Einstein statistics, and the structure is frozen at every temperature. Anharmonicity, the long free paths of sound waves, any electrons' heat and a film's interfaces are left out.", "known_error": "It usually reads low, and it failed its check on films. For about 55 bulk oxide glasses at room temperature, it gave a median 0.8 of the measured value, and 0.65 to 1.1 for eight in ten. About a quarter of those were measured as diffusivities, which we multiplied by our own heat capacities. For 19 oxide and nitride films the median was 0.8 too, but that range was 0.5 to 1.6, and it predicted the changes between one laboratory's films no better than assuming none. In–Zn and In–Ga–Zn oxides read 0.45 to 0.75, and no oxide of Hf or Zr could be checked. Other temperatures are nearly unchecked, and the cold values can be much lower still, as Si₃N₄'s was at 100 K.", "at_300_k_w_per_m_k": 0.849, "along_x_y_and_z_at_300_k_w_per_m_k": [0.794, 0.875, 0.877], "by_temperature_w_per_m_k": {"100 K": 0.426, "150 K": 0.591, "200 K": 0.708, "250 K": 0.791, "300 K": 0.849, "400 K": 0.92, "500 K": 0.96, "600 K": 0.984}}, "dielectric_response": {"method": "Perturbation theory in r²SCAN+rVV10 by our DFT code, on a shifted 2×2×2 mesh, with the ions' part from the harmonic modes at Γ. One soft mode can dominate that part in a cell.", "known_error": "These weren't themselves checked against measurements. In 356 oxide cells both constants were a median 2% above those of a method in VASP, whose static constant erred by about 25% against measured oxides. That one was 1.6 to 1.8 times too high for five of nine films with much La or Zr, and only 0.4 to 0.6 of the four highest measured constants, those of Nb₂O₅, SrTa₂O₆, LaLuO₃ and a bismuth borate.", "electronic_dielectric_constant": 4.29, "static_dielectric_constant": 21.4, "mean_born_charges_e": {"La": 4.34, "O": -2.42, "Si": 3.39, "Ti": 4.66, "Zr": 4.99}}, "run_times": ["r²SCAN+rVV10 relaxation, perturbation theory with a field and Allen–Feldman sums in our DFT code (98 atoms): 550 s on 16 vCPUs (AMD EPYC)."]}